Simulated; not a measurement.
{"formula": "La2Ru12Si7", "space_group": "P-6", "property": "magnetic ground state among collinear orders", "method": {"name": "r²SCAN", "program": "dft", "known_error": "On metals with no moment on V to Ni or in an f shell in our tests, it told rightly whether a magnet has a net moment or is an antiferromagnet in 4 of 7, gave moments to 7 of 18 that have no magnetic order, and made weak magnets' moments several times too large. Its competing phases and elements may have used any of our builds. Put on one zero, their energies agreed within 0.13 meV per atom in nine of ten, but about one magnetic run in fifty ended in another state."}, "values": {"magnetic_order": "none", "kind_of_order_is_decided_in_this_method": true, "net_moment_μB_per_formula_unit": 0.0}, "structure": {"cell": {"a": 9.621, "c": 3.971}, "sites": [["La", "1a", 0, 0, 0], ["La", "1d", "1/3", "2/3", 0.5], ["Ru", "3j", 0.098, 0.3953, 0], ["Ru", "3j", 0.3941, 0.2052, 0], ["Ru", "3k", 0.0479, 0.7649, 0.5], ["Ru", "3k", 0.5614, 0.1277, 0.5], ["Si", "1e", "2/3", "1/3", 0], ["Si", "3j", 0.0632, 0.6271, 0], ["Si", "3k", 0.2778, 0.0398, 0.5]], "relaxed_in": "r²SCAN", "starting_structure": "a calculated one from the Alexandria database"}, "ground_state": {"method": "r²SCAN", "program": "dft", "energy_above_hull_meV_per_atom": 63}, "notes_on_the_results": {"notes": ["No lower state came from starting with parallel or opposed spins."]}}